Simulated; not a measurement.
{"film": "amorphous In–Zn oxide (In:Zn = 1:2)", "defect": "one H in an oxygen vacancy", "method": "Plane-wave PAW DFT in VASP 6.6.1, with the potentials In_d, Ga_d_GW, Zn, O and H, at 450 eV, in a periodic amorphous cell of about 72 metal atoms, made self-consistent at the one k-point (¼, ¼, ¼). Each run begins with a rough one in PBEsol, which in a charged cell gives a BRMIX warning, as it starts from neutral atoms. Every run is a single point at a structure that r²SCAN relaxed in our DFT code, in a cell that a learned potential had quenched. A defect's structure is a minimum from a search about one site. It needn't be the lowest there, nor its charge the stable one. The cell has one defect for about 100 O, and a uniform background cancels any charge. Its O are matched to the perfect film's by the least movement, which also names any vacant site, and a distance from the defect is from the nearest of that site and its H. r²SCAN and LAK are meta-GGAs, and HSE06 is a screened hybrid. A shift is a core electron's binding energy, as XPS sees it, less its element's mean in the perfect cell. An initial-state shift has no hole, and is that of the depth of r²SCAN's 1s level, for the metals too. A shift with the hole comes from the cost in total energy of taking an electron from one atom's O 1s, In 3d, Ga 2p or Zn 2p shell and out of the cell, while the valence electrons relax, without spin, and the atoms and the other core electrons are held. That cost less the 1s level's depth is set against its mean over eight O, or two atoms of that metal, drawn at random from the perfect cell, and the difference is added to the initial-state shift. A defect's cell is aligned with the perfect one on the levels of the half of the atoms that lie furthest from the defect. The atoms described are any hydroxyl's O, the nearest metal to any H on metal and, where electrons are trapped, the nearby metal or pair of metals whose spheres gain most s electrons in r²SCAN. Beside an H, those must also match the metals that hold the electrons in our DFT code. If that leaves no O or no metal, the most changed one is added, which is that within 4 Å whose 1s level the defect moves most, up or down. In, Ga and Zn count as bonded to O within 2.65, 2.35 and 2.5 Å, and to H within 2.45, 2.2 and 2.25, and H to O within 1.3.", "film's_making": "The film is modelled by 7 cubic, periodic and stoichiometric cells of 156 atoms, with no surface and no hydrogen of their own. A learned potential cooled each from a melt, at 10 K/ps from 1,900 to 700 K, at no pressure. 1 more of this film's cells was dropped for beginning to crystallise. r²SCAN relaxed the cells to zero pressure, though a cube keeps a shear stress of about 1 GPa, and aged them: it put a vacancy (neutral, and +2) or a proton at each O, or a hydride beside each metal atom, relaxed, undid that and relaxed again, and kept any form that was over 0.04 eV lower with no O–O or metal–metal bond. A wider search can still find lower ones. A sputtered or ALD film isn't made so, and its structure may differ.", "known_errors": "An initial-state shift can have the wrong sign beside a defect: in our first 450 or so defects, r²SCAN's hole added 0.4 to 1.0 eV at a hydroxyl, and took 0.3 to 1.0 eV from a metal with trapped electrons, 0.2 ± 0.1 from a hydride's metal and 0.1 ± 0.2 from an O beside a vacancy. Beside a charged defect that was alone, with no free carriers, the shifts would be roughly 0.2 eV higher for each positive charge and lower for each negative one, which can be 100% of them, and that isn't added. The few drawn atoms leave the zero of the shifts with a hole unsure by about 0.04 eV, or 8% of a shift of 0.5 eV. In five defects' cells, a cutoff of 600 eV or four k-points moved r²SCAN's shifts by at most 0.01 eV, or 2% of their mean size. Between gases, such shifts were within about 5% of those of PySCF with all electrons, though each metal had only two or three gases. No larger cell was tried, and no second code has repeated a film.", "lab_check": "Against hydroxyls' measured O 1s shifts in eight crystalline hydroxides and oxyhydroxides, r²SCAN's were 14% (0.16 eV) off on average, mostly too small, which passes our bar of 25%. LAK's and HSE06's were 12% off. In amorphous InGaZnO₄, ZnGa₂O₄ and ZnAl₂O₄, seven separations of O 1s from a metal's line, less the same in that metal's own oxide, were 92% (0.23 eV) off in r²SCAN, which misses that bar, though the sources themselves scatter by 0.1 to 0.3 eV. The shifts of metal–metal bonds in GaSe and InSe had the right sign and were 33% too small, but are too few for a test. No shift at a vacancy or a hydride was checked.", "series": "XPS shifts: single H atoms in oxygen vacancies in amorphous In–Zn oxide (In:Zn = 1:2)", "cell": {"name": "cell 5, site 111", "atoms_with_no_defect": "In24 Zn48 O84", "side_Å": 12.48, "film's_density_g/cm³": 6.17}, "charge": "−1", "hydrogen_is": "H on metal", "metals_about_the_vacant_site_in_the_perfect_film": "InZn3", "atoms_within_4_Å_of_the_defect_or_described_below,_by_their_numbers_in_this_cell,_xyz_in_Å": "the vacant site: -0.42 3.68 1.21; H 155: 0.00 0.00 0.00; Zn 40: 0.06 0.53 1.55; In 14: -0.39 3.32 -0.46; Zn 41: 1.28 -1.16 -0.03; Zn 61: -0.33 5.47 1.19; In 0: 1.84 3.55 2.08; In 11: -1.47 3.07 3.45; O 144: -0.19 -2.54 -0.29; O 99: 1.77 1.59 1.27; O 82: 2.00 3.87 -0.02; O 90: 1.04 5.44 2.68; O 78: 0.58 2.65 3.63; O 135: 1.71 -1.31 -1.92; O 110: -3.13 3.72 2.23; Zn 54: -1.90 -2.13 0.54; O 93: -2.51 2.42 -0.50; In 8: 0.78 0.30 -2.87; O 107: 0.86 2.24 -1.84; O 109: -1.59 1.10 2.40; O 112: -1.24 0.57 -2.76; O 105: 0.76 -0.79 2.90; O 152: -3.02 -0.80 -0.33; Zn 33: -3.10 1.94 1.27; Zn 56: -2.76 0.75 -1.49; O 73: 2.93 -0.98 0.98; Zn 50: 2.44 2.10 -0.62; O 95: 0.91 -6.08 -0.16; O 91: -1.23 4.59 -1.95; O 151: -1.17 -5.22 1.28; In 18: -0.02 -2.74 -2.45; Zn 67: -3.06 4.17 -1.34; O 116: -1.90 -2.34 2.49; Zn 59: 2.14 -2.21 2.43; Zn 52: 3.39 0.70 1.90", "about_this_form": ["In r²SCAN this form's highest filled level lies over the conduction edge or within 0.3 eV of it, so in a larger cell the band may take its electrons.", "Its H is bonded as at charge +1, and metals nearby trap the two further electrons. Except in Ga-rich films with no In, such forms nearly always lie over their site's form at +1 in HSE06, even with the Fermi level at the conduction edge.", "The film doesn't go back once this defect is undone, so its changes include a lasting rearrangement."], "atoms": [{"line": "O 1s of atom 112", "is": "the most changed O within 4 Å", "neighbours_(and_how_many_O_each_metal_has)": "Zn at 1.95 Å (4 O), Zn at 1.98 Å (4 O), In at 2.04 Å (5 O), Zn at 2.06 Å (4 O)", "from_the_defect_Å": 3.08, "in_the_perfect_film": "Zn at 1.97 Å (4 O), In at 2.06 Å (4 O), Zn at 2.13 Å (4 O), In at 2.28 Å (6 O)", "moved_from_there_Å": 0.81, "initial-state_shift_in_r²SCAN_eV": -0.27, "of_which_the_change_from_the_perfect_film_eV": -0.64, "shift_with_the_hole_eV": {"r²SCAN": -0.12, "LAK": -0.14, "HSE06": -0.12}}, {"line": "Zn 2p of atom 40", "is": "the nearest metal to an H on metal", "neighbours": "O at 1.94, 2.02 and 2.03 Å; H at 1.64 Å; nearest metal Zn at 2.62 Å", "from_the_defect_Å": 1.64, "in_the_perfect_film": "O at 1.90, 1.92, 1.99 and 2.14 Å; nearest metal Zn at 2.72 Å", "moved_from_there_Å": 0.42, "initial-state_shift_in_r²SCAN_eV": 0.85, "of_which_the_change_from_the_perfect_film_eV": 0.63, "shift_with_the_hole_eV": {"r²SCAN": 0.39, "LAK": 0.37, "HSE06": 0.36}}, {"line": "In 3d of atom 14", "is": "a metal with a share of the trapped electrons", "neighbours": "O at 2.13, 2.15, 2.31 and 2.49 Å; nearest metal Zn at 2.71 Å", "from_the_defect_Å": 1.71, "in_the_perfect_film": "O at 2.15, 2.18, 2.21, 2.24, 2.28 and 2.28 Å; nearest metal Zn at 3.00 Å", "moved_from_there_Å": 0.63, "s_electrons_gained_in_r²SCAN": 0.17, "initial-state_shift_in_r²SCAN_eV": 0.47, "of_which_the_change_from_the_perfect_film_eV": 0.45, "shift_with_the_hole_eV": {"r²SCAN": -0.12, "LAK": -0.13, "HSE06": -0.14}}, {"line": "Zn 2p of atom 61", "is": "a metal with a share of the trapped electrons", "neighbours": "O at 1.98, 2.02 and 2.06 Å; nearest metal In at 2.71 Å", "from_the_defect_Å": 1.79, "in_the_perfect_film": "O at 1.92, 1.94, 2.04 and 2.05 Å; nearest metal In at 2.94 Å", "moved_from_there_Å": 0.17, "s_electrons_gained_in_r²SCAN": 0.05, "initial-state_shift_in_r²SCAN_eV": 0.87, "of_which_the_change_from_the_perfect_film_eV": 0.63, "shift_with_the_hole_eV": {"r²SCAN": 0.16, "LAK": 0.11, "HSE06": 0.13}}], "other_atoms_within_4_Å": {"columns": "the atom (and its neighbours), its distance from the defect in Å, its initial-state shift in r²SCAN, and the change in that from the perfect film, in eV", "rows": ["Zn 41 (3 O and 1 H, was 4 O) 1.73 0.76 0.49", "In 0 (5 O) 2.42 0.10 0.16", "In 11 (5 O, was 6 O) 2.55 0.69 0.25", "O 144 (InZn3) 2.56 0.34 -0.32", "O 99 (InZn3) 2.70 -0.03 -0.29", "O 82 (In2Zn2, was InZn3) 2.72 -0.31 -0.18", "O 90 (In2Zn2) 2.72 0.37 0.43", "O 78 (In2Zn2) 2.81 0.11 0.06", "O 135 (In2Zn2) 2.88 0.18 -0.22", "O 110 (In2Zn2) 2.90 0.37 0.28", "Zn 54 (4 O) 2.91 0.01 -0.04", "O 93 (InZn3) 2.98 0.29 0.08", "In 8 (5 O, was 4 O) 2.99 -0.23 -0.38", "O 107 (In2Zn2, was InZn3) 3.03 0.01 0.05", "O 109 (InZn3) 3.08 0.22 0.31", "O 105 (Zn4) 3.10 0.12 -0.18", "O 152 (Zn4) 3.14 -0.13 0.05", "Zn 33 (4 O) 3.20 0.20 0.20", "Zn 56 (4 O) 3.22 -0.34 -0.10", "O 73 (InZn3) 3.24 0.16 -0.24", "Zn 50 (4 O) 3.28 0.02 0.12", "O 95 (Zn4, was InZn3) 3.32 -0.10 0.15", "O 91 (InZn3) 3.39 -0.27 0.05", "O 151 (Zn4) 3.65 0.26 -0.33", "In 18 (6 O, was 5 O) 3.68 0.30 -0.22", "Zn 67 (4 O) 3.70 -0.24 -0.12", "O 116 (Zn4) 3.91 0.43 0.04", "Zn 59 (5 O, was 4 O) 3.92 0.07 -0.37", "Zn 52 (4 O) 3.95 0.00 -0.07"]}, "initial-state_shifts_in_r²SCAN_of_the_cell's_83_O": {"mean_change_from_the_perfect_film_of_the_18_within_4_Å_eV": -0.05, "greatest_eV": {"here": 0.59, "at_the_same_sites_in_the_perfect_film": 0.74}, "number_over_+0.8_eV": {"here": 0, "at_the_same_sites_in_the_perfect_film": 0}}, "rough_addition_to_the_shifts_beside_the_defect_if_it_were_alone,_with_no_background_or_free_carriers,_as_a_point_charge_in_the_film's_calculated_static_permittivity_eV": -0.19, "mean_seconds_for_one_hole_on_16_vCPUs,_with_the_last_two_starting_from_r²SCAN's_orbitals": {"the start in PBEsol": 202, "r²SCAN": 352, "LAK": 530, "HSE06": 1967}, "run_times": ["r²SCAN ground state, with core levels and field gradients, in VASP, 2 runs (156 atoms): 573 to 607 s each on 16 vCPUs (AMD EPYC, Intel Xeon).", "single points with a core hole in r²SCAN, then LAK, then HSE06, in VASP, 4 runs (156 atoms): 2,965 to 3,174 s each on 16 vCPUs (AMD EPYC, Intel Xeon).", "LAK ground state, with core levels and field gradients, in VASP (156 atoms): 517 s on 16 vCPUs (AMD EPYC).", "HSE06 ground state, with core levels and field gradients, in VASP (156 atoms): 3,077 s on 16 vCPUs (AMD EPYC)."]}